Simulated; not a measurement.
{"step": "N–H + H on an anion → bare N + H₂, in a cell of charge +1", "site": "a dangling bond on N, backed by three Ga", "place": "0.8 Å into the GaN from interface 2, the N face, (000-1), of GaN under SiO₂", "stack": "SiO₂ on the polar faces of GaN", "series": ["the step X–H + H on an anion → bare X + H₂, in a cell of charge +1 (X is the site's own atom), at the dangling bonds in a stack of SiO₂ on the polar faces of GaN"], "model": "The clean cell has 266 atoms and is 11.5 × 11.5 Å in the plane. It repeats 12 Å of GaN and 13 Å of amorphous SiO₂, with no vacuum. In the plane the GaN has r²SCAN's lattice constant (a = 3.184 Å). The film is one small, fully bonded network of about 2.3 g/cm³, which stands in for the glass. Interface 1 has 12 Ga–O bonds to the film. Interface 2 has seven N–Si and four N–Ga bonds to the film, with four Ga atoms in the film beside it. Both faces' bonding was chosen by counting electrons, to fill every bond and to offset the crystal's polarisation. The cell has one threefold Ga atom and three threefold O atoms. The cell is one of 48 networks that were annealed by switching bonds under a model of springs, with six H atoms on chosen sorts of site. The learned potential PET-MAD relaxed the lowest, and r²SCAN chose among eight for a low energy, a clean gap, a small field in the channel and a usual density. The cell was aged until 47 anneals and pushes with PET-MAD proposed nothing that r²SCAN put 0.01 eV lower. r²SCAN then relaxed its atoms and its period. A real interface has many local structures, and this is only one.", "method": "Plane-wave PAW DFT in our DFT code, with waves that fade out about a cutoff of 510 eV and end at 561, the one k-point (¼, ¼, ¼) and 0.01 eV of Gaussian smearing. A model of springs sketched routes for this step, with its possible partners and the sides from which they meet. PET-MAD and another learned potential followed those, and proposed 4 routes. The meta-GGA r²SCAN took a single point at each one's top, and relaxed the ends of each, with all atoms free in a fixed lattice. It ran a climbing-image nudged elastic band of five inner images on 1 of them. The values in the screened hybrid HSE06 and the double range-separated hybrid HISS are single points on r²SCAN's structures. A charge's periodic images are removed by this study's own solution of Komsa and Pasquarello's model for layered dielectrics. A band edge is the bulk's in the same functional, lined up by the potential in its layer. Every functional's start, top and end were solved with a search for lower electronic states. This is one step at one site of one model, and another mechanism can be lower. The energies have no vibrations, tunnelling or temperature.", "known_errors": "Against 10 measured activation energies of H₂'s reaction with dangling bonds and of the H's loss, with zero-point terms, HSE06 was 0.35 eV off on average (16% of their size). That missed our marks, but beat predicting no change between like cases. The others' mean misses were: HISS 0.36 eV (17%), r²SCAN 0.39 eV (18%). At the Si and Ge of a channel, its barriers counted from H₂ in the gas were on average 0.33 eV too low (21%), and its energies to free an H atom 0.48 eV too high (18%). Some of the measured barriers count from H₂ dissolved in the oxide, which could move that first error by 0.1 eV (6%) either way. Those are all in Si, SiGe, SiC or SiO₂, and no other material's, passivant's or step's energy was checked. This stack's HSE06 barrier for holes from GaN into amorphous SiO₂, at its (0001) face, is 1.16 eV (53%) under the median of 4 laboratories' measurements, which span 1.4 eV. This stack's HSE06 barrier for holes from GaN into amorphous SiO₂, at its (000-1) face, is 1.60 eV (60%) under the median of 2 laboratories' measurements, which span 1.1 eV. This stack's HSE06 barrier for electrons from GaN into amorphous SiO₂, at its (0001) face, is 0.31 eV (11%) over one laboratory's measurement. This stack's HSE06 barrier for electrons from GaN into amorphous SiO₂, at its (000-1) face, is 1.10 eV (52%) over one laboratory's measurement. In 162 cases drawn at random, a wider search from another seed found a top over 0.1 eV lower in r²SCAN for 11, by up to 1.05 eV (65% of its barrier). In 124 cases, VASP's r²SCAN barrier on the same structures differed by 0.01 eV on average (0.9%). A site alone was relaxed once from the clean stack's structure, with no search for lower forms. ", "notes": ["In r²SCAN the top still has the end's bonds unstretched. They change between other images, where a top of their own wasn't climbed, and could be higher.", "The hybrids' values are single points on r²SCAN's path.", "In HSE06, HISS and r²SCAN the top has a hole in the stack's own bands, or on atoms further from the site. Its energy then may depend on this thin cell, so no barrier or reaction energy uses it.", "In HSE06, HISS and r²SCAN the end has a hole in the stack's own bands, or on atoms further from the site. Its energy then may depend on this thin cell, so no barrier or reaction energy uses it."], "conventions": "The reaction energy is the end's less the start's. Each is this route's own local minimum, with the reactants or the products side by side, and their lowest form can lie well under it. Atoms keep their numbers in the clean stack, but for added ones and the site's own H, which follow those, and z runs across the layers. Each near atom is given in one periodic image, so a bond may cross the cell's edge. An IAO charge is an atom's charge in our DFT code's intrinsic atomic orbitals. This thin cell's gap is wider than the bulk's, so it can hold a carrier on atoms that it would leave in a thick layer.", "bonds_in_r²SCAN": {"broken": ["N2–H267", "O162–H268"], "formed": ["H267–H268"]}, "eV over the neutral dangling bond alone, H₂ in the gas and a hole at the valence edge of GaN": {"start": {"HSE06": -5.18, "HISS": -5.53, "r²SCAN": -4.42}}, "paths": {"r²SCAN": {"note": "These energies are of the electronic state that the band followed. With the atoms unmoved, the search for lower states lowered the top by 0.39 eV and the end by 0.43 eV. Only the start, top and end were searched.", "distance_along_it_angstrom": [0.0, 1.53, 3.02, 4.65, 6.74, 8.47, 9.49], "uncorrected_energy_eV": [0.0, 1.43, 5.75, 5.42, 5.27, 5.19, 5.18], "lengths_angstrom": {"N2–H267": [1.02, 1.92, 2.87, 3.98, 5.31, 5.74, 6.03], "O162–H268": [0.97, 0.97, 1.85, 2.24, 2.92, 4.31, 4.43], "H267–H268": [2.89, 2.27, 0.76, 0.74, 0.74, 0.74, 0.74]}}}, "hydrogen's_vibrations_in_r²SCAN": {"moving_atoms_with_all_others_held": ["H267", "H268"], "harmonic_modes_per_cm": {"start": [401, 948, 976, 1010, 3288, 3576], "top": ["331i", 306, 467, 564, 740, 3808], "end": [45, 118, 147, 204, 255, 4408]}, "zero_point_energy_to_add_eV": {"barrier": {"H": -0.267, "D": -0.189}, "reverse_barrier": {"H": 0.044, "D": 0.031}, "reaction_energy": {"H": -0.311, "D": -0.22}}}, "electrons_in_HSE06": {"gap of GaN, eV": 3.21, "start": {"iao_charges": {"H267": 0.32, "H268": 0.45, "N2": -0.83, "O162": -0.75}}, "top": {"iao_charges": {"H267": 0.01, "H268": 0.02, "N2": -0.57, "O162": -0.83}, "hirshfeld_spins": {"N2": -0.73}}, "end": {"iao_charges": {"H267": -0.01, "H268": 0.01, "N2": -0.57, "O162": -0.87}, "hirshfeld_spins": {"N2": -0.73}}}, "ends_in_r²SCAN": {"start": [{"atom": "H267", "bonds_angstrom": {"N2": 1.023}}, {"atom": "H268", "bonds_angstrom": {"O162": 0.971}}, {"atom": "N2", "bonds_angstrom": {"H267": 1.023, "Ga18": 1.921, "Ga28": 1.935, "Ga16": 1.944}, "bond_angles_degrees": [104.4, 108.8, 110.1, 110.2, 110.3, 112.7]}, {"atom": "O162", "bonds_angstrom": {"H268": 0.971, "Si209": 1.677, "Ga161": 2.062}, "bond_angles_degrees": [116.0, 116.3, 126.3]}], "end": [{"atom": "H267", "bonds_angstrom": {"H268": 0.743}}, {"atom": "H268", "bonds_angstrom": {"H267": 0.743}}, {"atom": "N2", "bonds_angstrom": {"Ga18": 1.874, "Ga16": 1.878, "Ga28": 1.882}, "bond_angles_degrees": [115.8, 115.9, 117.8]}, {"atom": "O162", "bonds_angstrom": {"Si209": 1.578, "Ga161": 1.816}, "bond_angles_degrees": [128.7]}]}, "near_atoms_in_r²SCAN_angstrom": {"start": {"H268": [0.3, 1.0, -0.57], "H267": [-0.58, -0.46, 1.76], "O162": [0.31, 1.56, 0.23], "O167": [-0.91, -2.28, 0.49], "O163": [-2.4, 1.04, 0.27], "Si209": [1.82, 1.91, 0.86], "O244": [1.88, -1.28, -1.53], "Ga161": [-1.46, 2.51, 0.7], "O170": [2.88, 0.97, 0.22], "N2": [-0.56, -0.36, 2.78], "Si205": [0.26, -3.21, 1.02], "O248": [0.85, 0.21, -3.2], "Ga18": [1.19, 0.15, 3.37], "O252": [-0.4, -2.07, -2.95], "N5": [1.63, 1.9, 2.6], "Ga165": [-2.66, -2.6, 0.86], "Ga28": [-1.93, 0.91, 3.3], "N3": [-1.46, 2.66, 2.63], "Ga16": [-1.0, -2.13, 3.45], "O246": [2.26, 3.43, 0.53], "O164": [-0.85, 4.13, 0.22], "N1": [0.32, -3.37, 2.78], "N9": [-2.73, -2.64, 2.83], "N33": [1.2, 0.15, 5.29], "N43": [-1.9, 0.9, 5.25], "N31": [-0.98, -2.15, 5.36], "Ga47": [-0.57, -0.36, 5.94], "O256": [-5.13, 0.87, -4.12], "O230": [-4.91, -1.67, -4.38]}, "top, those over 0.1 Å from the start": {"H268": [0.0, 0.0, 0.0], "H267": [-0.3, -0.69, 0.12], "O162": [0.3, 1.81, 0.23], "O167": [-0.96, -2.4, 0.47], "O163": [-2.46, 1.13, 0.32], "Ga161": [-1.33, 2.48, 0.69], "N2": [-0.56, -0.34, 2.96], "O164": [-0.99, 4.24, 0.31]}, "end, those over 0.1 Å from the start": {"H268": [-2.43, -0.23, -2.66], "H267": [-3.12, -0.1, -2.44], "O163": [-2.46, 1.12, 0.32], "Ga161": [-1.27, 2.42, 0.69], "N2": [-0.56, -0.35, 3.01], "O164": [-0.92, 4.17, 0.29]}}, "run_times": ["r²SCAN relaxation in our DFT code (266 atoms): 59 s on 16 vCPUs (AMD EPYC).", "r²SCAN single point with a search for lower states in our DFT code, 6 runs (265 to 267 atoms): 203 to 826 s each on 16 vCPUs (AMD EPYC, Intel Xeon).", "sketches of the reaction's routes from a model of springs: 4 s on 2 vCPUs (AMD EPYC).", "searches for saddles and their ends with a learned potential, and not DFT (267 atoms): 68 s on one shared H100.", "r²SCAN single point in our DFT code, 4 runs (267 atoms): 55 to 86 s each on 16 vCPUs (AMD EPYC, Intel Xeon).", "r²SCAN relaxation of a reaction's end in our DFT code, 9 runs (265 to 267 atoms): 72 to 482 s each on 16 vCPUs (AMD EPYC, Intel Xeon).", "search of the reaction's routes with the learned potential PET-MAD (267 atoms): 1,126 s on 16 vCPUs (Intel Xeon).", "r²SCAN elastic band in our DFT code (267 atoms): 1,422 s on 16 vCPUs (AMD EPYC).", "HSE06 single point with a search for lower states in our DFT code, 6 runs (265 to 267 atoms): 35 to 93 s each on one H200.", "HISS single point with a search for lower states in our DFT code, 6 runs (265 to 267 atoms): 51 to 174 s each on one H200.", "r²SCAN displacements of hydrogen in our DFT code, 3 runs (267 atoms): 310 to 675 s each on 16 vCPUs (AMD EPYC, Intel Xeon)."]}